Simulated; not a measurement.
{"formula": "CsIn5S8", "space_group": "C2/m", "property": "electric field gradients and quadrupole couplings", "method": {"name": "r²SCAN", "program": "dft", "known_error": "In our tests on 74 crystals, 83 quadrupole couplings of various elements lay typically 10% from the measured ones, and within 25% four times in five, though small ones can be far off."}, "notes": ["The gradients are for atoms at rest. Vzz is the tensor's principal value of largest size. A coupling is the size of eQVzz/h, for the isotope's tabulated quadrupole moment Q (Stone, IAEA, INDC(NDS)-0833, 2021). A site's number counts its element's sites in the structure's order.", "Spin–orbit coupling is left out, which can move the gradients at and beside In. In our tests it moved some heavy elements' by next to nothing, and Bi's in Bi₂Se₃ by over half.", "The remaining notes are on the crystal's structure and ground state.", "The gap in r²SCAN is typically 20 to 30% too narrow, by our tests."], "caution": "Some of these results are doubtful; see the notes after them.", "structure": {"cell": {"a": 19.189, "b": 3.889, "c": 9.392, "beta": 102.54}, "sites": [["Cs", "2a", 0, 0, 0], ["In", "2d", 0, 0.5, 0.5], ["In", "4i", 0.151, 0, 0.4343], ["In", "4i", 0.2097, 0, 0.84], ["S", "4i", 0.0819, 0, 0.6376], ["S", "4i", 0.2642, 0, 0.3472], ["S", "4i", 0.3331, 0, 0.0174], ["S", "4i", 0.4215, 0, 0.6942]], "relaxed_in": "r²SCAN", "starting_structure": "a calculated one from the Materials Project"}, "values": {"sites": {"Cs": {"Vzz_1e21_V_per_m2": -6.87, "asymmetry": 0.86, "isotope": "133Cs", "quadrupole_coupling_size_MHz": 0.57, "highest_NQR_line_MHz": 0.112}, "In1": {"Vzz_1e21_V_per_m2": -4.66, "asymmetry": 0.33, "Vzz_axis": "towards a neighbouring S", "isotope": "115In", "quadrupole_coupling_size_MHz": 87.1, "highest_NQR_line_MHz": 14.4}, "In2": {"Vzz_1e21_V_per_m2": -10.3, "asymmetry": 0.68, "Vzz_axis": "towards a neighbouring S", "isotope": "115In", "quadrupole_coupling_size_MHz": 193, "highest_NQR_line_MHz": 30.9}, "In3": {"Vzz_1e21_V_per_m2": -2.59, "asymmetry": 0.85, "Vzz_axis": "along b", "isotope": "115In", "quadrupole_coupling_size_MHz": 48.4, "highest_NQR_line_MHz": 7.58}, "S1": {"Vzz_1e21_V_per_m2": -2.46, "asymmetry": 0.68, "isotope": "33S", "quadrupole_coupling_size_MHz": 4.13, "highest_NQR_line_MHz": 2.22}, "S2": {"Vzz_1e21_V_per_m2": 5.92, "asymmetry": 0.79, "isotope": "33S", "quadrupole_coupling_size_MHz": 9.93, "highest_NQR_line_MHz": 5.46}, "S3": {"Vzz_1e21_V_per_m2": -4.16, "asymmetry": 0.09, "isotope": "33S", "quadrupole_coupling_size_MHz": 6.99, "highest_NQR_line_MHz": 3.5}, "S4": {"Vzz_1e21_V_per_m2": -3.99, "asymmetry": 0.39, "isotope": "33S", "quadrupole_coupling_size_MHz": 6.7, "highest_NQR_line_MHz": 3.43}}}, "ground_state": {"method": "r²SCAN", "program": "dft", "energy_above_hull_meV_per_atom": 1, "magnetic_order": "none"}, "notes_on_the_results": {"notes": ["By Löwdin's projections, In1's p orbital along the axis of Vzz holds 0.52 electrons, and the two across it 0.51 each on average; In2's p orbital along the axis of Vzz holds 0.54 electrons, and the two across it 0.49 each on average; In3's p orbital along the axis of Vzz holds 0.51 electrons, and the two across it 0.50 each on average. These counts move charge from anions to cations, so they compare only between sites with like neighbours, and to about 0.03 electron. In our tests an imbalance of under 0.2 electron followed the gradient poorly.", "Where the asymmetry is near 1, Vzz's sign and axis say little."]}, "run_times": {"this_property": ["r²SCAN single point with electric field gradients (14 atoms, 120 k-points): 6 s on 16 vCPUs (AMD EPYC).", "r²SCAN single point (14 atoms, 120 k-points): 9 s on 16 vCPUs (AMD EPYC).", "Together these used 4.0 vCPU-minutes."]}}